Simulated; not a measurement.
{"material": "amorphous Ti₆₂Nb₂₃Sc₁₀Zr₅ oxide", "nominal_atomic_percent": {"Nb": 7.5, "O": 67.37, "Sc": 3.26, "Ti": 20.23, "Zr": 1.63}, "how_its_cells_were_made": "The learned potential PET-MAD-S 1.6 cooled 6 melts of about 99 atoms (starting temperature 2800 to 3400 K) at 63 to 74 K/ps, with its pressure corrected to DFT's, to 45% of their starting temperature, and then to 300 K in a few ps. VASP, in r²SCAN+rVV10 without spin, then relaxed each glass's atoms and volume at 0 K. Springs kept the hot anions from pairing. So fast a quench leaves more disorder than a real glass has, and the composition may really crystallise or unmix.", "cell": "Number 1 of 6. One cell's values scatter about the glass's.", "atoms_in_the_cell": {"Nb": 7, "O": 66, "Sc": 3, "Ti": 20, "Zr": 2}, "structure": {"method": "A learned potential's quench, last relaxed in r²SCAN+rVV10 by our DFT code.", "cubic_cell_side_angstrom": 10.43, "positions_angstrom": {"Nb": [[7.99, 2.16, 2.79], [0.3, 4.89, 6.96], [3.51, 9.76, 4.09], [9.31, 7.27, 1.21], [4.03, 9.25, 9.88], [3.58, 1.8, 8.75], [2.18, 3.82, 0.95]], "O": [[5.56, 2.13, 9.71], [0.71, 3.28, 0.08], [8.97, 5.34, 6.06], [0.61, 0.43, 0.81], [4.02, 10.35, 2.5], [0.55, 6.9, 6.87], [7.51, 6.14, 8.18], [8.52, 9.18, 4.45], [2.72, 8.69, 5.98], [4.08, 4.0, 1.94], [4.36, 6.43, 2.61], [0.61, 3.29, 3.85], [0.36, 8.57, 4.92], [4.18, 0.72, 5.22], [7.24, 2.16, 4.75], [4.18, 10.42, 8.17], [9.67, 3.02, 6.55], [9.29, 0.47, 6.22], [6.52, 8.16, 2.44], [8.83, 9.17, 1.33], [4.22, 2.95, 7.19], [0.63, 7.5, 1.25], [4.43, 7.34, 0.2], [2.31, 5.36, 7.88], [8.62, 3.91, 3.75], [3.2, 5.81, 5.1], [1.48, 5.13, 2.25], [6.91, 0.28, 2.96], [1.03, 1.17, 5.6], [7.29, 7.42, 0.16], [2.26, 2.23, 2.16], [1.64, 3.75, 6.22], [10.15, 4.6, 8.6], [4.82, 8.52, 4.62], [6.46, 5.11, 1.55], [5.65, 4.32, 4.49], [6.34, 2.58, 1.93], [9.6, 8.02, 9.51], [7.15, 7.09, 4.91], [1.84, 1.84, 8.15], [9.46, 1.01, 3.34], [5.75, 8.23, 8.4], [7.8, 9.94, 8.8], [5.27, 5.06, 9.77], [3.26, 7.93, 8.53], [2.43, 8.0, 3.46], [3.42, 3.25, 10.01], [9.01, 3.06, 1.46], [9.38, 1.71, 8.88], [6.38, 9.58, 6.04], [9.26, 5.49, 0.48], [3.5, 3.19, 4.56], [6.72, 3.81, 6.7], [9.16, 6.57, 3.01], [2.64, 8.99, 0.77], [7.57, 3.56, 9.42], [6.81, 1.38, 7.41], [1.65, 0.19, 3.52], [3.25, 0.69, 10.33], [2.58, 5.63, 0.04], [8.71, 8.31, 7.06], [4.75, 5.62, 7.46], [7.84, 0.89, 0.49], [0.52, 5.89, 4.63], [5.59, 9.76, 0.27], [0.35, 10.04, 8.2]], "Sc": [[9.57, 10.32, 10.09], [2.63, 7.09, 1.54], [4.57, 8.85, 6.84]], "Ti": [[1.89, 2.18, 4.24], [3.72, 6.18, 9.07], [8.24, 3.65, 5.62], [9.32, 3.83, 10.24], [2.16, 0.39, 1.54], [5.45, 3.65, 0.76], [4.23, 4.88, 3.67], [7.73, 10.26, 6.95], [5.83, 6.74, 1.38], [10.21, 10.38, 4.58], [6.73, 8.66, 4.28], [10.33, 4.89, 3.27], [0.14, 1.43, 7.43], [3.3, 4.6, 6.56], [6.38, 4.82, 8.24], [1.91, 7.39, 5.05], [10.34, 8.3, 7.92], [7.05, 9.83, 1.45], [7.44, 7.88, 8.84], [7.24, 1.65, 9.22]], "Zr": [[5.35, 2.45, 5.48], [9.17, 7.25, 5.1]]}}, "density": {"method": "The volume that VASP's r²SCAN+rVV10 gave after the learned potential's quench.", "known_error": "It was 4% from the measured density (root mean square) in 45 oxide glasses and dense films.", "g_per_cm3": 4.36}, "thermal_conductivity": {"method": "Calculated by the harmonic theory of Allen and Feldman, in r²SCAN+rVV10 without spin, by our plane-wave PAW DFT code. That relaxed the cell's atoms again at its volume, to 0.003 eV/Å, and found its force constants by perturbation theory, at 500 eV and Γ. They were interpolated to 4×4×4 wavevectors, with the long-ranged forces of the Born charges. A mode's diffusivity sums its couplings to the others by the heat flux, and we gave that sum's delta function a Gaussian's standard deviation of 1.2 meV, which is four spacings of the lower half of the modes. The modes have Bose–Einstein statistics, and the structure is frozen at every temperature. Anharmonicity, the long free paths of sound waves, any electrons' heat and a film's interfaces are left out.", "known_error": "It usually reads low, and it failed its check on films. For about 55 bulk oxide glasses at room temperature, it gave a median 0.8 of the measured value, and 0.65 to 1.1 for eight in ten. About a quarter of those were measured as diffusivities, which we multiplied by our own heat capacities. For 19 oxide and nitride films the median was 0.8 too, but that range was 0.5 to 1.6, and it predicted the changes between one laboratory's films no better than assuming none. In–Zn and In–Ga–Zn oxides read 0.45 to 0.75, and no oxide of Hf or Zr could be checked. Other temperatures are nearly unchecked, and the cold values can be much lower still, as Si₃N₄'s was at 100 K.", "at_300_k_w_per_m_k": 1.17, "along_x_y_and_z_at_300_k_w_per_m_k": [1.12, 1.19, 1.21], "by_temperature_w_per_m_k": {"100 K": 0.542, "150 K": 0.785, "200 K": 0.959, "250 K": 1.08, "300 K": 1.17, "400 K": 1.29, "500 K": 1.35, "600 K": 1.39}}, "dielectric_response": {"method": "Perturbation theory in r²SCAN+rVV10 by our DFT code, on a shifted 2×2×2 mesh, with the ions' part from the harmonic modes at Γ. One soft mode can dominate that part in a cell.", "known_error": "These weren't themselves checked against measurements. In 356 oxide cells both constants were a median 2% above those of a method in VASP, whose static constant erred by about 25% against measured oxides. That one was 1.6 to 1.8 times too high for five of nine films with much La or Zr, and only 0.4 to 0.6 of the four highest measured constants, those of Nb₂O₅, SrTa₂O₆, LaLuO₃ and a bismuth borate.", "electronic_dielectric_constant": 5.4, "static_dielectric_constant": 28.8, "mean_born_charges_e": {"Nb": 6.5, "O": -2.62, "Sc": 4.22, "Ti": 5.18, "Zr": 5.53}}, "run_times": ["r²SCAN+rVV10 relaxation, perturbation theory with a field and Allen–Feldman sums in our DFT code (98 atoms): 482 s on 16 vCPUs (AMD EPYC)."]}